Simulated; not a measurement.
{"formula": "BaH2", "space_group": "P6_3/mmc", "property": "Seebeck coefficient against doping and temperature", "of": {"carriers": "electrons"}, "method": {"name": "Boltzmann equation at a constant relaxation time, on r²SCAN's bands with spin–orbit coupling", "program": "The DFT code and BoltzTraP2 26.3.1", "known_error": "In our only tests with gaps over 1 eV in r²SCAN, on three oxides and TiCoSb, whose gaps reach 2.2 eV, it fell short of all 14 measured coefficients, typically by a third."}, "notes": ["BoltzTraP2 interpolated the bands from 114 k-points that symmetry leaves distinct, and misses further points near the edges by about 2 meV.", "Each mass is that of one parabolic band with as many electrons and the same conductivity or Seebeck coefficient.", "The values without an axis are for grains of all orientations side by side.", "While one sign of carrier conducts, the coefficient depends on how the relaxation time changes with energy, and not on its length. The second set of values has scattering in proportion to the density of states, which in doped crystals missed measurements by more, nearly always falling short, and sometimes had the wrong sign.", "The highest power factor is sought among the dopings of 10¹⁷ to 10²¹ per cm³ that give the coefficient the carriers' own sign, and leave the Fermi level within 0.5 eV of the gap.", "Doping only moves the Fermi level in the static crystal's bands, which is crude at 10²¹ per cm³. Phonon drag and polarons are left out, and whether the crystal can be so doped or so heated isn't calculated.", "The remaining notes are on the crystal's structure and ground state.", "The gap in r²SCAN is typically 20 to 30% too narrow, by our tests."], "values": {"net_doping_per_cm3": [1e+18, 1e+19, 1e+20, 1e+21], "seebeck_coefficient_microvolt_per_K": {"300 K": [-504, -310, -136, -36], "600 K": [-601, -404, -214, -71], "900 K": [-657, -459, -265, -103]}, "seebeck_coefficient_with_scattering_by_density_of_states_microvolt_per_K": {"300 K": [-431, -242, -95, -18], "600 K": [-540, -344, -163, -38], "900 K": [-597, -400, -210, -58]}, "seebeck_coefficient_by_axis_microvolt_per_K": {"a": {"300 K": [-504, -309, -136, -35], "600 K": [-600, -402, -212, -69], "900 K": [-654, -456, -262, -99]}, "c": {"300 K": [-505, -310, -137, -38], "600 K": [-603, -406, -216, -74], "900 K": [-660, -462, -269, -107]}}, "conductivity_over_relaxation_time_1e18_per_ohm_m_s": {"300 K": [0.062, 0.62, 6.1, 54], "600 K": [0.06, 0.6, 5.9, 53], "900 K": [0.058, 0.57, 5.7, 52]}, "conductivity_over_relaxation_time_by_axis_1e18_per_ohm_m_s": {"a": {"300 K": [0.05, 0.5, 4.9, 43], "600 K": [0.048, 0.48, 4.7, 42], "900 K": [0.046, 0.46, 4.5, 40]}, "c": {"300 K": [0.085, 0.85, 8.4, 78], "600 K": [0.083, 0.83, 8.2, 77], "900 K": [0.081, 0.81, 8.0, 75]}}, "fermi_level_above_the_conduction_band_bottom_eV": {"300 K": [-0.08, -0.02, 0.07, 0.3], "600 K": [-0.22, -0.1, 0.03, 0.29], "900 K": [-0.39, -0.21, -0.02, 0.28]}, "conductivity_mass_in_electron_masses": {"300 K": [0.46, 0.46, 0.46, 0.52], "600 K": [0.47, 0.47, 0.48, 0.53], "900 K": [0.49, 0.49, 0.49, 0.54]}, "seebeck_mass_in_electron_masses": {"300 K": [1.1, 1.1, 1.1, 1.2], "600 K": [1.2, 1.2, 1.2, 1.2], "900 K": [1.2, 1.2, 1.2, 1.2]}, "highest_power_factor_over_relaxation_time_1e10_W_per_m_K2_s": {"300 K": 11, "600 K": 32, "900 K": 57}, "doping_at_that_power_factor_per_cm3": {"300 K": 1e+20, "600 K": 3e+20, "900 K": 6e+20}, "seebeck_coefficient_at_that_power_factor_microvolt_per_K": {"300 K": -127, "600 K": -132, "900 K": -134}, "gap_of_these_bands_eV": 2.28}, "structure": {"cell": {"a": 4.439, "c": 5.995}, "sites": [["Ba", "2c", "1/3", "2/3", 0.25], ["H", "2a", 0, 0, 0], ["H", "2d", "1/3", "2/3", 0.75]], "relaxed_in": "r²SCAN", "starting_structure": "a calculated one from the Materials Cloud three-dimensional crystals database, as copied in the data set Massive Atomic Diversity"}, "ground_state": {"method": "r²SCAN", "program": "dft", "energy_above_hull_meV_per_atom": 20, "magnetic_order": "none"}, "notes_on_the_results": {"notes": ["The bands have a gap of 2.28 eV, against a gap of 2.29 eV without spin–orbit coupling.", "Within 0.3 eV of their bottom, the conduction bands have minima at H (2 valleys) and at H (2 valleys, 0.02 eV higher). Valleys with a barrier of under 15 meV between them count as one.", "The remaining notes are on the crystal's structure and ground state.", "The crystal lies 20 meV per atom above another structure of this formula, a measured one (COD 8103886) in space group Pnma."]}, "run_times": {"this_property": ["r²SCAN+SOC single point with band energies, 2 runs (6 atoms, 100 k-points): 12 s (bands at 48 k-points) and 13 s (bands at 32 k-points) on 4 vCPUs (Intel Xeon).", "r²SCAN+SOC single point with band energies (6 atoms, 100 k-points, bands at 74 k-points): 8 s on 16 vCPUs (Intel Xeon).", "BoltzTraP2, band interpolation and Boltzmann transport (6 atoms, 6 bands, 114 irreducible k-points): 7 s on 4 vCPUs (AMD EPYC).", "BoltzTraP2, band interpolation and search for valleys (6 atoms, 6 bands, 114 irreducible k-points): 4 s on 4 vCPUs (AMD EPYC).", "Together these used 4.5 vCPU-minutes."]}}